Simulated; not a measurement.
{"property": "hyperfine couplings of a paramagnetic defect, as ESR and ENDOR would see them", "host": "hexagonal La₂O₃", "formula": "La2O3", "defect": "N on a site of O next to a vacancy of O", "symbol": "N_O–v_O", "charge": 0, "spin_S": "1/2", "lies_on": "site 1 of O's 2 kinds (6 La at a mean 2.73 Å in the crystal) and site 2 of O's 2 kinds (4 La at a mean 2.39 Å in the crystal)", "method": "Every coupling is calculated by DFT, and not measured, in the plane-wave PAW program VASP 6.6.1 (a patched build), with the tensors as in Szász, Hornos, Marsman and Gali (Phys. Rev. B 88, 075202). Each is under its method's name: the screened hybrid HSE06; DD-PBE0, an unscreened hybrid with a share of 1/ε∞ = 0.225 of exact exchange (with ε∞ from r²SCAN in our DFT code); the meta-GGA r²SCAN; or the GGA PBEsol. With less exact exchange a trapped carrier tends to spread further. The cell has 120 sites, on r²SCAN's lattice from our DFT code, with the Γ point alone, a cutoff of 400 eV and the PAW files La_GW, N and O. The starting structure and the spin came from an earlier search over sites, shapes and spins, in r²SCAN and HSE06 in our DFT code. HSE06 relaxed it at that spin, aiming at forces under 0.05 eV/Å. Each method was then made self-consistent at that one structure and spin, from HSE06's orbitals. The contact term includes VASP's perturbative term for the core's polarisation at N and O, which VASP finds with a GGA's potential in every method. It leaves out the frozen core's polarisation at La. No quadrupole coupling is given for La, as the field gradient there depends too much on the PAW file or on spin–orbit coupling. The calculation is scalar-relativistic, with no spin–orbit coupling, and so has no g shift and no orbital term. It has no vibrations either. Nuclear spins, moments and abundances are from EasySpin's table, after Stone (IAEA INDC(NDS)-0658 and 0650).", "lab_check": "For nuclei other than transition-metal guests' own, the method passed its check against 73 measured couplings of 45 centres: HSE06's median error in a coupling's size was 7%, with 65 within 30%. DD-PBE0's was 7%, r²SCAN's 10% and PBEsol's 19%. HSE06's median error in 16 measured quadrupole couplings' sizes was 8%, and 58 of 71 centres had the point group of their source's model. Signs weren't checked, and many of the measured values were read from abstracts or from others' tables. Another 8 measured centres have no finished calculation.", "known_error": "In tests in HSE06 on a few centres, the largest coupling of the atom with the most spin changed by up to 7% in a cell twice as large (5 centres, in SiC, AlN, Si₃N₄ and HfO₂), by up to 3% with a higher cutoff and finer grids (9 centres), and by under 1% when relaxed further (10). In the first two of those tests, weaker couplings changed by up to 11% and 6%. All of those were at the Γ point. For five more centres in smaller cells of InGaZnO₄, In₂O₃ and ZnO, three of them at a mean-value point, the higher cutoff and finer grids changed none by over 4%. In narrower gaps the spin reaches further, and the errors are larger: for Se⁺ in Si, in PBEsol, 512 sites on a mesh changed the nearest Si's coupling by about 20%, and a weaker one by over a factor of two. Each PAW file was tested on a few small radicals or free ions, against all-electron X2C in PySCF in the same functional, with the coupling's operator by our own code. Each isotope below has VASP's error in a for the worst test with s-like spin, and for the worst with pure p or d spin, whose a comes from polarisation alone, where there was such a test. Those errors are percentages of the all-electron HSE06 value, and a positive one lies on the side away from zero. With p or d spin, much of r²SCAN's and PBEsol's difference from HSE06 in a is this error in the core's treatment, so b and the atoms' spins compare the functionals more fairly. The field gradients weren't tested in that way. Quadrupole couplings of B, Zn, Ga, Ge and In may be somewhat off. Searching 61 defects again, with three times the random moves, found a lower state at 7 of their 183 stable charges (4%).", "definitions": "Couplings are for H = S·A·I, with the state's whole spin S, and include the sign of the isotope's magnetic moment. The isotropic part a is the contact term. The axial part b is half of the dipolar principal value of largest size, so an axial tensor has a + 2b along its axis and a − b across it. At g = 2, 28.0 MHz splits a line by 1 mT. Vzz is the electric field gradient's principal value of largest size, and η is |Vxx − Vyy|/|Vzz|. In the methods other than HSE06, b and Vzz are from the principal values whose axes lie nearest to HSE06's. An atom's spin is the net spin, in electrons, of all the space that is nearer to it than to any other atom, so a vacancy's is shared among its neighbours. The parts by angular momentum are those within its PAW sphere, which misses much of a diffuse orbital and can take in some of a neighbour's. Places are in Å from the defect's middle. They and the axes are in the Cartesian frame of the primitive cell below. A small v is a vacancy.", "structure_in_HSE06": {"in_words": "One N lies on a 4-fold site of O, with 4 La at 2.33 to 2.41 Å and 3 O at 2.97 to 3.01 Å. A 6-fold site of O is empty, 3.06 Å from the N.", "atoms_as_element_x_y_z_spin": ["N 0.00 -1.11 1.05 0.03", "La -2.02 -0.08 0.53 0.11", "La 2.02 -0.08 0.53 0.11", "La 0.00 -3.39 0.49 0.00", "La 0.00 -1.15 3.47 0.00", "La 0.00 -1.27 -2.57 0.11", "La 2.05 2.30 -2.61 0.13", "La -2.05 2.30 -2.61 0.13", "La 0.00 3.48 0.51 0.13", "O -2.03 -0.02 2.94 0.00", "O 2.03 -0.02 2.94 0.00", "O 0.00 -3.45 2.94 0.00", "O 1.91 0.00 -3.14 0.04", "O -1.91 0.00 -3.14 0.04", "O -1.92 2.24 1.08 0.03", "O 1.92 2.24 1.08 0.03", "O 0.00 3.34 -3.19 0.04", "O 2.05 -2.36 -1.11 0.00", "O -2.05 -2.36 -1.11 0.00"]}, "spin_on_all_atoms_by_element": {"HSE06": {"La": 0.74, "N": 0.03, "O": 0.23}, "DD-PBE0": {"La": 0.74, "N": 0.03, "O": 0.23}, "r²SCAN": {"La": 0.75, "N": 0.03, "O": 0.22}, "PBEsol": {"La": 0.76, "N": 0.02, "O": 0.22}}, "isotopes": {"¹⁴N": {"I": "1", "γ/2π_MHz/T": 3.078, "Q_barn": 0.02044, "natural_abundance_percent": 99.632, "tests_on_radicals": {"with s-like spin": {"all_electron_a_in_HSE06_MHz": 127, "VASP's_error_percent": {"HSE06": 2, "r²SCAN": 13, "PBEsol": 5}}, "with pure p spin": {"all_electron_a_in_HSE06_MHz": 26.2, "VASP's_error_percent": {"HSE06": 6, "r²SCAN": 67, "PBEsol": 22}}, "VASP's_error_in_b_in_HSE06_percent": 3}}, "¹³⁹La": {"I": "7/2", "γ/2π_MHz/T": 6.061, "Q_barn": 0.2, "natural_abundance_percent": 99.91, "tests_on_radicals": {"with pure d spin": "none", "with s-like spin": {"all_electron_a_in_HSE06_MHz": 2920, "VASP's_error_percent": {"HSE06": -8, "r²SCAN": -11, "PBEsol": -17}}, "VASP's_error_in_b_in_HSE06_percent": -2}}, "¹⁷O": {"I": "5/2", "γ/2π_MHz/T": -5.774, "Q_barn": -0.0256, "natural_abundance_percent": 0.038, "tests_on_radicals": {"with s-like spin": {"all_electron_a_in_HSE06_MHz": -275, "VASP's_error_percent": {"HSE06": 3, "r²SCAN": 15, "PBEsol": 6}}, "with pure p spin": {"all_electron_a_in_HSE06_MHz": -58.8, "VASP's_error_percent": {"HSE06": 5, "r²SCAN": 69, "PBEsol": 19}}, "VASP's_error_in_b_in_HSE06_percent": 2}}}, "about_the_shells": "No symmetry was imposed on the runs. The approximate point group has those of the crystal's operations that keep the nearby atoms within 0.07 Å (0.2 Å in a flexible network, if its bonds match), and the main spins and their couplings within 15%, in HSE06 or on a mesh if one was run. Spins and tensors are averaged over it, since the supercell and its k-point often have less symmetry than the defect. Where they split like nuclei by more than that, the group found is too low. A shell is the nuclei of one element that lie about as far from the defect's middle and whose principal values match within about 5% of the largest, by symmetry or by chance. Its values are their mean, and its place, neighbours and axis are those of one of them. Only the defect's own atoms, those with the most spin and the most strongly coupled are given, and none that lies nearly as close to the defect's image in the next cell. The values are for one frozen structure, whose spin can be gathered on fewer atoms than ESR finds. A real centre that hops or tunnels between like distortions shows their average, and one on another of the host's sites may differ.", "approximate_point_group": "Cs", "shells": [{"nucleus": "¹⁴N", "count": 1, "role": "the defect's own", "place_Å": "0.00 -1.11 1.06", "from_the_nearest_atom_with_the_most_spin_Å": 4.62, "neighbours": "4 La at 2.33 to 2.41 Å", "spin_on_each_atom": {"HSE06": 0.026, "DD-PBE0": 0.026, "r²SCAN": 0.026, "PBEsol": 0.023}, "spin_in_its_sphere_in_HSE06": {"p": 0.001}, "isotropic_a_MHz": {"HSE06": 0.86, "DD-PBE0": 0.86, "r²SCAN": 1.09, "PBEsol": 0.56}, "core's_part_of_a_in_HSE06_MHz": -0.1, "axial_b_MHz": {"HSE06": 0.33, "DD-PBE0": 0.32, "r²SCAN": 0.36, "PBEsol": 0.15}, "principal_values_in_HSE06_MHz": [1.51, 0.59, 0.48], "axis_of_b_in_HSE06": "0.00 -0.46 0.89", "quadrupole_coupling_eQVzz/h_MHz": {"HSE06": 0.83, "DD-PBE0": 0.82, "r²SCAN": 0.74, "PBEsol": 0.77}, "η_in_HSE06": 0.3}, {"nucleus": "¹³⁹La", "count": 1, "role": "the one with the most spin in HSE06", "place_Å": "0.00 3.48 0.51", "neighbours": "6 O at 2.30 to 2.73 Å", "spin_on_each_atom": {"HSE06": 0.133, "DD-PBE0": 0.133, "r²SCAN": 0.133, "PBEsol": 0.132}, "spin_in_its_sphere_in_HSE06": {"s": 0.003, "p": 0.01, "d": 0.016, "f": 0.005}, "isotropic_a_MHz": {"HSE06": 140, "DD-PBE0": 140, "r²SCAN": 158, "PBEsol": 154}, "axial_b_MHz": {"HSE06": 23.5, "DD-PBE0": 23.7, "r²SCAN": 24.1, "PBEsol": 22.6}, "principal_values_in_HSE06_MHz": [187, 117, 116], "axis_of_b_in_HSE06": "0.00 0.77 0.64"}, {"nucleus": "¹³⁹La", "count": 2, "place_Å": "2.05 2.30 -2.61", "from_the_nearest_atom_with_the_most_spin_Å": 3.91, "neighbours": "6 O at 2.30 to 2.71 Å", "spin_on_each_atom": {"HSE06": 0.13, "DD-PBE0": 0.13, "r²SCAN": 0.13, "PBEsol": 0.129}, "spin_in_its_sphere_in_HSE06": {"s": 0.003, "p": 0.01, "d": 0.016, "f": 0.005}, "isotropic_a_MHz": {"HSE06": 139, "DD-PBE0": 139, "r²SCAN": 156, "PBEsol": 154}, "axial_b_MHz": {"HSE06": 23.0, "DD-PBE0": 23.2, "r²SCAN": 23.6, "PBEsol": 22.2}, "principal_values_in_HSE06_MHz": [185, 116, 115], "axis_of_b_in_HSE06": "0.68 0.38 -0.63"}, {"nucleus": "¹³⁹La", "count": 2, "place_Å": "-2.02 -0.08 0.53", "from_the_nearest_atom_with_the_most_spin_Å": 4.09, "neighbours": "1 N at 2.33 Å and 5 O at 2.33 to 2.84 Å", "spin_on_each_atom": {"HSE06": 0.115, "DD-PBE0": 0.115, "r²SCAN": 0.114, "PBEsol": 0.116}, "spin_in_its_sphere_in_HSE06": {"s": 0.002, "p": 0.008, "d": 0.014, "f": 0.004}, "isotropic_a_MHz": {"HSE06": 108, "DD-PBE0": 109, "r²SCAN": 125, "PBEsol": 128}, "axial_b_MHz": {"HSE06": 18.4, "DD-PBE0": 18.6, "r²SCAN": 19.2, "PBEsol": 18.2}, "principal_values_in_HSE06_MHz": [145, 90.6, 89.3], "axis_of_b_in_HSE06": "0.65 0.41 -0.64"}, {"nucleus": "¹³⁹La", "count": 1, "place_Å": "0.00 -1.27 -2.57", "from_the_nearest_atom_with_the_most_spin_Å": 5.66, "neighbours": "6 O at 2.30 to 2.74 Å", "spin_on_each_atom": {"HSE06": 0.109, "DD-PBE0": 0.109, "r²SCAN": 0.111, "PBEsol": 0.112}, "spin_in_its_sphere_in_HSE06": {"s": 0.002, "p": 0.008, "d": 0.013, "f": 0.005}, "isotropic_a_MHz": {"HSE06": 106, "DD-PBE0": 106, "r²SCAN": 121, "PBEsol": 123}, "axial_b_MHz": {"HSE06": 18.6, "DD-PBE0": 18.8, "r²SCAN": 19.4, "PBEsol": 18.4}, "principal_values_in_HSE06_MHz": [143, 87.6, 87.1], "axis_of_b_in_HSE06": "0.00 0.81 0.59"}, {"nucleus": "¹³⁹La", "count": 1, "place_Å": "0.00 -1.15 3.47", "from_the_nearest_atom_with_the_most_spin_Å": 5.49, "neighbours": "6 O at 2.36 to 2.85 Å and 1 N at 2.41 Å", "spin_on_each_atom": {"HSE06": 0.001, "DD-PBE0": 0.001, "r²SCAN": 0.002, "PBEsol": 0.001}, "spin_in_its_sphere_in_HSE06": {"d": 0.001}, "isotropic_a_MHz": {"HSE06": 13.4, "DD-PBE0": 13.5, "r²SCAN": 13.1, "PBEsol": 13.9}, "axial_b_MHz": {"HSE06": 0.15, "DD-PBE0": 0.15, "r²SCAN": 0.13, "PBEsol": 0.16}, "principal_values_in_HSE06_MHz": [13.7, 13.3, 13.1], "axis_of_b_in_HSE06": "0.00 0.82 -0.57"}, {"nucleus": "¹³⁹La", "count": 2, "place_Å": "-1.96 2.25 3.55", "from_the_nearest_atom_with_the_most_spin_Å": 3.82, "neighbours": "7 O at 2.35 to 2.75 Å", "spin_on_each_atom": {"HSE06": 0.001, "DD-PBE0": 0.001, "r²SCAN": 0.001, "PBEsol": 0.001}, "isotropic_a_MHz": {"HSE06": 11.3, "DD-PBE0": 11.6, "r²SCAN": 11.0, "PBEsol": 14.1}, "axial_b_MHz": {"HSE06": 0.18, "DD-PBE0": 0.18, "r²SCAN": 0.17, "PBEsol": 0.17}, "principal_values_in_HSE06_MHz": [11.7, 11.2, 11.1], "axis_of_b_in_HSE06": "-0.64 0.32 0.70"}, {"nucleus": "¹⁷O", "count": 1, "place_Å": "0.00 5.69 1.15", "from_the_nearest_atom_with_the_most_spin_Å": 2.3, "neighbours": "4 La at 2.30 to 2.45 Å", "spin_on_each_atom": {"HSE06": 0.005, "DD-PBE0": 0.005, "r²SCAN": 0.006, "PBEsol": 0.005}, "spin_in_its_sphere_in_HSE06": {"s": 0.001, "p": 0.003}, "isotropic_a_MHz": {"HSE06": -4.7, "DD-PBE0": -4.7, "r²SCAN": -5.11, "PBEsol": -4.94}, "core's_part_of_a_in_HSE06_MHz": 0.44, "axial_b_MHz": {"HSE06": -0.71, "DD-PBE0": -0.71, "r²SCAN": -0.76, "PBEsol": -0.63}, "principal_values_in_HSE06_MHz": [-6.13, -4.01, -3.96], "axis_of_b_in_HSE06": "0.00 0.99 -0.12", "quadrupole_coupling_eQVzz/h_MHz": {"HSE06": -0.41, "DD-PBE0": -0.41, "r²SCAN": -0.36, "PBEsol": -0.44}, "η_in_HSE06": 0.11}], "agreement_between_methods": {"about": "Each is against HSE06. The overlap is 1 − Σ|s − s′|/Σ(|s| + |s′|) over all atoms, and is 1 where their spins are the same. The counts and the mean are over the shells above that have a principal value of 5 MHz or more in HSE06, and the mean is of the changes' sizes, in the principal value whose axis lies nearest to that of HSE06's largest. DD-PBE0 has nearly HSE06's share of exact exchange in this host, so their agreement is little test.", "DD-PBE0": {"overlap_of_the_atoms'_spins": 1.0, "shells_with_the_same_sign_of_a": "7 of 7", "same_strongest_shell": true, "mean_change_in_the_largest_principal_value_percent": 1}, "r²SCAN": {"overlap_of_the_atoms'_spins": 0.99, "shells_with_the_same_sign_of_a": "7 of 7", "same_strongest_shell": true, "mean_change_in_the_largest_principal_value_percent": 8}, "PBEsol": {"overlap_of_the_atoms'_spins": 0.98, "shells_with_the_same_sign_of_a": "7 of 7", "same_strongest_shell": true, "mean_change_in_the_largest_principal_value_percent": 10}}, "host_crystal": {"space_group": "P-3m1", "primitive_cell_Å": ["3.9352 0.0000 0.0000", "-1.9676 3.4080 0.0000", "0.0000 0.0000 6.1270"], "supercell_matrix": [[2, 4, 0], [2, -2, 0], [-1, -2, -2]], "nearest_image_Å": 13.6}, "run_times": ["a rough start in PBEsol or PBEsol+U, an HSE06 relaxation, and the couplings in HSE06 and then in the three other methods, in VASP (119 atoms): 8,877 s on 16 vCPUs (Intel Xeon)."]}